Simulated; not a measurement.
{"formula": "Na3Nd2PaTe6", "space_group": "C2/m", "property": "a calculation that gave no result", "of": {"calculation": "a core-hole calculation", "settings": {"element": "Pa"}}, "method": {"name": "a core-hole calculation in r²SCAN, for the crystal as relaxed in r²SCAN+rVV10", "program": "VASP 6.6.1"}, "notes": ["The remaining notes are on the crystal's structure and ground state.", "Few compounds of Pa have been made, so a missing competing phase is likelier than usual.", "Nd is calculated as trivalent, with its 4f electrons held in the core, so their moment and levels are left out. Its PAW file is pslibrary's, regenerated with an added f projector that was set by agreement with VASP.", "A partly filled 5f shell has several states in r²SCAN, and a calculation can end in one that is up to 0.1 eV per atom above the lowest, with another gap and another ranking of the magnetic orders. In our tests, r²SCAN's volumes for metals with moments on uranium, plutonium or americium ran from 6% too small to 15% too large.", "The ground state's moments on protactinium are the spins alone, without the orbital moments that spin–orbit coupling brings. The real moments on protactinium, and their order, may be quite different, and in many such metals they vanish.", "DFT can miss strong correlation in the 5f bands of protactinium, so the real states at the Fermi level may be quite different.", "The ground state's values with spin–orbit coupling are our DFT code's without it, plus the changes that VASP finds in r²SCAN, since our DFT code can't add it with our PAW files that hold 4f electrons in the core.", "r²SCAN+rVV10 can give a metal moments that are too large, or that the real one lacks, and can choose the wrong order."], "caution": "The crystal's structure or ground state is in some doubt; see the notes after the results.", "structure": {"cell": {"a": 7.755, "b": 13.44, "c": 7.894, "beta": 109.13}, "sites": [["Na", "2a", 0, 0, 0], ["Na", "4g", 0, 0.3315, 0], ["Nd", "4h", 0, 0.1661, 0.5], ["Pa", "2d", 0, 0.5, 0.5], ["Te", "4i", 0.2531, 0, 0.7442], ["Te", "8j", 0.2456, 0.3355, 0.7443]], "relaxed_in": "r²SCAN+rVV10", "starting_structure": "a calculated one from the Alexandria database"}, "ground_state": {"method": "r²SCAN+rVV10", "program": "our DFT code", "energy_above_hull_meV_per_atom": 15, "magnetic_order_without_4f_moments": "ferromagnetic", "kind_of_order_is_decided_in_this_method": false}, "notes_on_the_results": {"notes": ["The electrons did not reach self-consistency.", "The remaining notes are on the crystal's structure and ground state.", "The magnetic order is undecided, since the lowest states are too close to rank with confidence.", "Spin–orbit coupling takes the ground state's density of states at the Fermi level from 0.51 to 0.62 per eV per atom.", "Spin–orbit coupling takes the ground state's largest spin moment from 1.41 to 0.97 μB, as VASP has it in r²SCAN."]}, "run_times": {"this_calculation": ["VASP, r²SCAN ground state with its core levels (24 atoms, 147 k-points, spin-polarised): 60 min on 16 vCPUs (Intel Xeon).", "VASP, r²SCAN ΔSCF core-level binding energy from a ground state and a core-hole run, with its SCF unconverged (48 atoms, 18 k-points, spin-polarised): 6.0 h on 16 vCPUs (AMD EPYC).", "Together these used 112 vCPU-hours."]}}